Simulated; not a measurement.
{"formula": "RbF·H2O", "space_group": "Pnma", "property": "surface energy and band edges", "of": {"face": "(1 0 0)", "termination": "O, with 2 H at 0.31 Å beneath it as cut"}, "method": {"name": "r²SCAN on a slab, with HSE06 for the band edges that are marked so", "program": "dft", "known_error": "In our tests on ten faces, ionisation energies were on average 0.4 eV off in HSE06 and 0.8 in r²SCAN, and up to 1.1 and 1.7 too low (MgO), and seven faces' affinities 0.3 and 0.4 eV off on average, and up to 0.9 and 1.2; the surface energy is untested."}, "notes": ["The band edges are the crystal's own, and leave out the face's states in the gap.", "The cut isn't flat, but goes round some atoms.", "The slab is bare and stoichiometric. A learned potential (PET-OMat) chose its cut and starting positions, from which r²SCAN relaxed it, with its middle held. A reconstruction may have been missed.", "The remaining notes are on the crystal's structure and ground state.", "The gap in r²SCAN is typically 20 to 30% too narrow, by our tests."], "caution": "Some of these results are doubtful; see the notes after them.", "values": {"surface_energy_J_per_m2": 0.25, "ionisation_energy_eV": 8.12, "electron_affinity_eV": 1.81, "ionisation_energy_hse06_eV": 9.07, "electron_affinity_hse06_eV": 1.58, "gap_at_face_eV": 5.59, "filled_surface_states_above_valence_top_eV": 0.72, "tensile_surface_stress_averaged_over_directions_N_per_m": -0.1, "outer_atoms_move_out_from_slab_middle_A": {"O": -0.37}}, "structure": {"cell": {"a": 7.994, "b": 4.172, "c": 8.284}, "sites": [["Rb", "4c", 0.2406, 0.25, 0.0472], ["O", "4c", 0.4942, 0.25, 0.7977], ["H", "8d", 0.0325, 0.0621, 0.7647], ["F", "4c", 0.398, 0.25, 0.3595]], "relaxed_in": "r²SCAN", "starting_structure": "a calculated one from the Materials Project", "slab": {"atoms": 60, "thickness_A": 24.0, "surface_cell": {"a": 4.17, "b": 8.28, "gamma": 90.0}}}, "ground_state": {"method": "r²SCAN", "program": "dft", "energy_above_hull_meV_per_atom": 0, "magnetic_order": "none"}, "notes_on_the_results": {"notes": ["The gap is wider than any in our tests, so the band edges may be off by more than in those.", "The cut breaks 5.8 Rb–F (2.85 Å) and 5.8 Rb–O (2.89 Å) bonds per nm², besides 11.6 Rb–O (3.49 Å) contacts, for the two new faces together.", "Another cut of this face gives 0.32 J/m²."]}, "run_times": {"this_property": ["The learned potential PET-OMat, first guess at the structure, which DFT may not use (20 atoms): 8 s on 4 vCPUs (Intel Xeon).", "The learned potential PET-OMat, screening and relaxations of candidate slabs, 3 runs (at most 128 atoms): from 89 s (1 face) to 15 min (13 faces) on 16 vCPUs (AMD EPYC), summing to 20 min.", "r²SCAN relaxation in a fixed cell, 10 runs (cell with vacuum): from 20 s (60 atoms, 8 k-points, 3 steps) to 55 s (100 atoms, 6 k-points, 4 steps) on 16 vCPUs (Intel Xeon), summing to 5.8 min.", "r²SCAN single point, 10 runs (cell with vacuum): from 10 s (40 atoms, 15 k-points) to 39 s (100 atoms, 9 k-points) on 16 vCPUs (Intel Xeon), summing to 4.0 min.", "r²SCAN single point, 8 runs: from 10 s (20 atoms, 50 k-points) to 45 s (40 atoms, 15 k-points, cell with vacuum) on 4 vCPUs (Intel Xeon), summing to 2.9 min.", "r²SCAN single point with band energies, 5 runs (cell with vacuum): from 53 s (60 atoms, 10 k-points, bands at 21 k-points) to 84 s (100 atoms, 9 k-points, bands at 14 k-points) on 16 vCPUs (Intel Xeon), summing to 5.4 min.", "r²SCAN single point with band energies (20 atoms, 45 k-points, bands at 1 k-point): 9 s on 4 vCPUs (Intel Xeon).", "HSE06 single point with band energies (20 atoms, 45 k-points, bands at 1 k-point): 19 s on 16 vCPUs (Intel Xeon).", "HSE06 single point, 5 runs (cell with vacuum): from 30 s (40 atoms, 6 k-points) to 1.9 min (60 atoms, 4 k-points) on 16 vCPUs (Intel Xeon), summing to 5.3 min.", "Together these used 11 vCPU-hours.", "These runs were for 5 cuts of its faces together."]}}